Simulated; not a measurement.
{"material": "WSSe (Se–W–S from the bottom) on WSSe (S–W–Se from the bottom), parallel, under a vertical pressure of 4 GPa", "series": ["WSSe (Se–W–S from the bottom) on WSSe (S–W–Se from the bottom), parallel: the vertical pressure changes"], "method": "Plane-wave PAW DFT in VASP, with static nuclei and a dipole correction, for a free-standing stack. It's relaxed in r²SCAN+rVV10 at 380 eV and 12×12 k-points, and again in each of rev-vdW-DF2, optB86b-vdW and LDA, on that method's own lattice. The lattice is the lone layer's. HSE06-D3(BJ) gives single points on the r²SCAN+rVV10 structures, at 350 eV and 9×9 k-points. Levels are generalised Kohn–Sham ones, on the mesh and the lines of symmetry, or for HSE06 on its mesh and at the main method's edges and valleys. Spin–orbit coupling is left out unless it's named, and starts with spin were tried in r²SCAN+rVV10. Each layer's type of structure is assumed, and it may never have been made in that form. The whole upper layer is shifted along the cell's long diagonal, and at each shift only its mean place in the plane is held. Each stacking keeps its symmetry, which in the hollows is threefold. Barriers and stresses are read from a Fourier series through those energies and slopes. The pressure is a constant force on the outermost atoms, whose work the energies include. Real bilayers switch by moving their walls, so the barrier gives no coercive field. The FFT grids are set by hand, so that compared runs share them, and VASP warns wherever one is under its accurate size.", "definitions": "In the eclipsed stacking the facing anions lie over each other, and the hollow ones are a third and two thirds of the cell's long diagonal from it. A stacking's letters are its planes' sites from the bottom, with capitals for the anions and a space between layers. Two layers are parallel if the sites run the same way from the first plane of each to its second. The binding energy is against the layers alone on the same lattice, per area of one interface, and a spacing is between the facing planes of atoms. The potential's step is the electrostatic potential in the vacuum above less that below, and so is positive where the dipole points up. An electron's vacuum level is that much higher below than above. The polarisation is the dipole per area, which is ε₀ times the step. The moved electrons are those that cross the middle of a gap as the layers are put together.", "known_errors": ["Against measurements, r²SCAN+rVV10's mean absolute error, as a share of their mean, is 16% for the steps of BN's and four dichalcogenides' parallel stacks of 2 to 6 layers (chiefly Wang et al., arXiv:2108.07659, and Cao et al., arXiv:2407.20303; 14 values, mostly too low; 18% in changes between like cases, with 13 of 16 the right way; mark met); 2.8% for a BN bilayer's steps up to 1.7 GPa (arXiv:2609.30491; 5 values, mostly too high; 13% in changes between like cases, with 10 of 10 the right way; mark met); 6% for the splittings at K between the layers of WSe₂ (2 values; 36% in changes between like cases, with 1 of 1 the right way; mark met); 7% for bilayers' shear modes (10 values, mostly too low; 29% in changes between like cases, with 4 of 4 the right way; mark met); 6% for their breathing modes (7 values, mostly too low; 48% in changes between like cases, with 5 of 5 the right way; mark met); 51% for a shear wall's width in WS₂ (Weston et al., arXiv:1911.12664, who don't define it; 1 value, too high; mark missed); 0.3% for hexagonal layers' lattice constants, against their bulk crystals' (11 values, mostly too high; 2.2% in changes between like cases, with 53 of 53 the right way; mark met); 1.6% for the distances between layers' middles, against their bulk crystals' (13 values, mostly too high; 3.4% in changes between like cases, with 67 of 67 the right way; mark met). The marks are our own, and were set beforehand.", "Barriers and binding energies weren't checked against measurements. In an early sample of these bilayers, the bridge's energy differs from the RPA's by 6% (40 cases, and 30% at worst) in r²SCAN+rVV10, and by 77% (40 cases, mostly above, and 124% at worst) in HSE06-D3(BJ). Neither the RPA nor HSE06-D3(BJ) has its own spacings, on which that energy depends steeply.", "The LDA has no long-range dispersion. Its binding energies in an early sample of bilayers differ from r²SCAN+rVV10's by 34% (144 cases, mostly below, and 50% at worst).", "In an early sample, Quantum ESPRESSO differs from VASP by 7% (47 cases, mostly below, and at worst −9.9 against +1.9 mV) in the step, and 11% (56 cases, mostly below, and 18% at worst) in the bridge's energy. Each such percentage is the sum of the differences' sizes over the sum of the values'. A later case can differ by more than the sample's worst.", "A Janus layer's own step differs between the codes through Quantum ESPRESSO's potentials, which were made for PBE. In one MoSSe layer its step is 11% under VASP's with PseudoDojo's and 5% over with SG15's, while harder potentials move VASP's by under 2%.", "Band edges and gaps weren't checked against measurements. These methods' gaps, HSE06's included, are usually under a free layer's quasiparticle gap."], "layers_from_the_bottom": [{"layer": "WSSe (S–W–Se from the bottom)", "structure": "trigonal prismatic (H)", "r²SCAN+rVV10": {"own_lattice_constant_A": 3.237, "strain_percent": 0.0, "size_of_its_own_step_V": 0.716}}, {"layer": "WSSe (Se–W–S from the bottom)", "structure": "trigonal prismatic (H)", "r²SCAN+rVV10": {"own_lattice_constant_A": 3.237, "strain_percent": 0.0, "size_of_its_own_step_V": 0.716}}], "symmetry": "The two hollow stackings are each other's mirror images, with the same energy and opposite dipoles. So only the first is listed, and the bridge and the eclipsed stacking have no vertical dipole.", "lattice_constant_A": {"r²SCAN+rVV10": 3.237, "rev-vdW-DF2": 3.234, "optB86b-vdW": 3.232, "LDA": 3.191}, "stackings": {"first hollow": {"sites": "AbA BcB", "spacing_A": {"r²SCAN+rVV10": 2.969, "rev-vdW-DF2": 2.893, "optB86b-vdW": 2.899, "LDA": 2.809}, "potential's_step_mV": {"r²SCAN+rVV10": -76.2, "rev-vdW-DF2": -80.1, "optB86b-vdW": -78.0, "LDA": -93.9, "HSE06-D3(BJ)": -74.7}, "upward_force_left_on_the_upper_layer_eV_per_A_per_cell": {"HSE06-D3(BJ)": -0.23}, "electrons_moved_up_1e12_per_cm2": {"r²SCAN+rVV10": [2.53]}, "rise_of_the_mean_potential_at_the_atoms_between_the_layers_mV": {"r²SCAN+rVV10": -73.3, "rev-vdW-DF2": -76.1, "rev-vdW-DF2 with spin–orbit coupling": -74.7, "optB86b-vdW": -74.0, "LDA": -88.3, "HSE06": -72.3}, "shear_mode_of_rigid_layers_per_cm": {"r²SCAN+rVV10": 22.9, "rev-vdW-DF2": 24.4, "optB86b-vdW": 24.2, "LDA": 26.6}, "breathing_mode_of_rigid_layers_per_cm": {"r²SCAN+rVV10": 42.0, "rev-vdW-DF2": 43.1, "optB86b-vdW": 42.8, "LDA": 44.2}, "gap_eV": {"r²SCAN+rVV10": 1.408, "rev-vdW-DF2": 1.254, "rev-vdW-DF2 with spin–orbit coupling": 1.13, "optB86b-vdW": 1.27, "LDA": 1.209, "HSE06": 1.776}, "valence_and_conduction_edges_against_the_vacuum_above_eV": {"r²SCAN+rVV10": [-5.706, -4.298], "rev-vdW-DF2": [-5.75, -4.496], "rev-vdW-DF2 with spin–orbit coupling": [-5.716, -4.586], "optB86b-vdW": [-5.71, -4.44], "LDA": [-5.723, -4.515], "HSE06": [-5.9, -4.124]}, "their_places": {"r²SCAN+rVV10": ["Γ, with 44% and 56% on the layers from the bottom", "K, with 100% and 0% on the layers from the bottom"], "rev-vdW-DF2 with spin–orbit coupling": ["Γ, with 44% and 56% on the layers from the bottom", "0.55 of the way from Γ to K, with 64% and 36% on the layers from the bottom"], "HSE06": ["Γ, with 44% and 56% on the layers from the bottom", "K, with 100% and 0% on the layers from the bottom"]}, "splitting_of_the_top_two_filled_levels_at_K_meV": {"r²SCAN+rVV10": 100.0, "rev-vdW-DF2": 108.0, "rev-vdW-DF2 with spin–orbit coupling": 112.0, "optB86b-vdW": 105.0, "LDA": 132.0, "HSE06": 100.0}}, "bridge": {"sites": "midway between the hollows", "energy_over_the_first_hollow_meV_per_cell": {"r²SCAN+rVV10": 33.88, "LDA": 42.97, "HSE06-D3(BJ)": 51.43}, "spacing_A": {"r²SCAN+rVV10": 3.062, "LDA": 2.924}, "upward_force_left_on_the_upper_layer_eV_per_A_per_cell": {"HSE06-D3(BJ)": -0.212}}, "eclipsed": {"sites": "AbA AbA", "energy_over_the_first_hollow_meV_per_cell": {"r²SCAN+rVV10": 180.95, "rev-vdW-DF2": 189.18, "optB86b-vdW": 186.27, "LDA": 197.1, "HSE06-D3(BJ)": 258.85}, "spacing_A": {"r²SCAN+rVV10": 3.487, "rev-vdW-DF2": 3.435, "optB86b-vdW": 3.438, "LDA": 3.407}, "upward_force_left_on_the_upper_layer_eV_per_A_per_cell": {"HSE06-D3(BJ)": -0.172}}}, "sliding_between_the_hollows": {"change_in_the_step_from_the_first_to_the_second_mV": {"r²SCAN+rVV10": 152.5, "rev-vdW-DF2": 160.1, "optB86b-vdW": 156.1, "LDA": 187.9, "HSE06-D3(BJ)": 149.5}, "half_the_change_in_polarisation_pC_per_m": {"r²SCAN+rVV10": 0.675, "rev-vdW-DF2": 0.709, "optB86b-vdW": 0.691, "LDA": 0.832, "HSE06-D3(BJ)": 0.662}, "methods_agree_on_that_change's_sign": "yes", "barrier_from_the_lower_hollow_meV_per_cell": {"r²SCAN+rVV10": 33.88, "LDA": 42.97}, "barrier_from_the_lower_hollow_meV_per_A2": {"r²SCAN+rVV10": 3.734, "LDA": 4.873}, "largest_shear_stress_out_of_the_lower_hollow_MPa": {"r²SCAN+rVV10": 1001.0, "rev-vdW-DF2": 1127.0, "optB86b-vdW": 1109.0, "LDA": 1335.0}}, "lone_wall_between_opposite_domains": {"model": "These are worked out from each method's sliding curve and the layer's stiffness, by the continuum Frenkel–Kontorova model of two flat sheets that share the strain, and not from a cell with a wall in it. A shear wall runs along the slip, and a tensile one across it. The width is the slip over its steepest gradient.", "layer's_C11_and_C12_N_per_m": {"r²SCAN+rVV10": [145.4, 30.0], "rev-vdW-DF2": [137.3, 26.4], "optB86b-vdW": [138.3, 26.7], "LDA": [145.8, 27.4]}, "shear_wall's_energy_eV_per_nm": {"r²SCAN+rVV10": 1.437, "rev-vdW-DF2": 1.494, "optB86b-vdW": 1.485, "LDA": 1.649}, "shear_wall's_width_nm": {"r²SCAN+rVV10": 2.9, "rev-vdW-DF2": 2.68, "optB86b-vdW": 2.71, "LDA": 2.54}, "tensile_wall's_energy_eV_per_nm": {"r²SCAN+rVV10": 2.282, "rev-vdW-DF2": 2.351, "optB86b-vdW": 2.338, "LDA": 2.588}, "tensile_wall's_width_nm": {"r²SCAN+rVV10": 4.61, "rev-vdW-DF2": 4.22, "optB86b-vdW": 4.27, "LDA": 3.98}}, "r²SCAN+rVV10_along_the_long_diagonal": {"shift_from_the_eclipsed_stacking_A": [0.0, 0.934, 1.869, 2.336, 2.803], "energy_meV_per_cell": [180.95, 106.49, 0.0, 18.95, 33.88], "spacing_A": [3.487, 3.265, 2.969, 3.02, 3.062], "potential's_step_mV": [0.0, -14.9, -76.2, -50.3, 0.0]}, "r²SCAN+rVV10_structure_in_the_first_hollow": {"cell_A": [[2.803, -1.6183, 0.0], [2.803, 1.6183, 0.0], [0.0, 0.0, 24.0]], "fractional_positions": {"S": "0.0000 0.0000 0.3043; 0.3333 0.3333 0.6957", "W": "0.3333 0.3333 0.3677; 0.6667 0.6667 0.6323", "Se": "0.0000 0.0000 0.4382; 0.3333 0.3333 0.5619"}}, "run_times": ["r²SCAN+rVV10 relaxation in VASP, 7 runs (3 to 6 atoms): 49 to 521 s each on 8 vCPUs (AMD EPYC, Intel Xeon).", "r²SCAN+rVV10 relaxation in VASP, 4 runs (6 atoms): 274 to 508 s each on 16 vCPUs (AMD EPYC).", "r²SCAN+rVV10 single point and bands in VASP (6 atoms): 188 s on 16 vCPUs (AMD EPYC).", "r²SCAN+rVV10 single points in VASP (6 atoms): 363 s on 8 vCPUs (Intel Xeon).", "rev-vdW-DF2 relaxation in VASP, 9 runs (3 to 6 atoms): 37 to 315 s each on 8 vCPUs (AMD EPYC, Intel Xeon).", "rev-vdW-DF2 single point and bands in VASP (6 atoms): 100 s on 8 vCPUs (Intel Xeon).", "rev-vdW-DF2 single point and bands with spin–orbit coupling in VASP (6 atoms): 327 s on 16 vCPUs (AMD EPYC).", "rev-vdW-DF2 single points in VASP (6 atoms): 248 s on 8 vCPUs (Intel Xeon).", "optB86b-vdW relaxation in VASP, 9 runs (3 to 6 atoms): 33 to 531 s each on 8 vCPUs (AMD EPYC, Intel Xeon).", "optB86b-vdW single point and bands in VASP (6 atoms): 139 s on 8 vCPUs (AMD EPYC).", "optB86b-vdW single points in VASP (6 atoms): 217 s on 8 vCPUs (Intel Xeon).", "LDA relaxation in VASP, 9 runs (3 to 6 atoms): 24 to 479 s each on 8 vCPUs (AMD EPYC, Intel Xeon).", "LDA single point and bands in VASP (6 atoms): 59 s on 8 vCPUs (Intel Xeon).", "LDA single points in VASP (6 atoms): 119 s on 8 vCPUs (Intel Xeon).", "HSE06-D3(BJ) single point in VASP, 3 runs (6 atoms): 530 to 1,188 s each on 32 vCPUs (AMD EPYC).", "r²SCAN+rVV10 single points with spin in VASP (6 atoms): 605 s on 8 vCPUs (AMD EPYC).", "r²SCAN+rVV10 single points of the layers, together and alone, in VASP (6 atoms): 165 s on 8 vCPUs (AMD EPYC)."]}